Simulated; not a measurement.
{"formula": "LaIrAuSn2", "space_group": "P2_1/m", "property": "orbital make-up of the electronic states", "method": {"name": "r²SCAN, with Löwdin's projections of the states", "program": "our DFT code", "known_error": "In our tests on 61 crystals, our DFT code and VASP agreed within 0.05 eV on a centre and 1 point on a share nine times in ten, but another choice of orbitals often changes a share by 10 to 60% of itself, and typically moves a centre by 0.1 eV, or by 0.3 for an early metal's d and 0.7 for a metal's p."}, "notes": ["Our DFT code projects the states on free atoms' orbitals, made orthogonal by Löwdin's method, and our own script averages over energy, so counts and shares are approximate.", "A shell's centre is the mean energy of the middle 80% of its filled states, over all its element's atoms, and its marks are the means around their 10% and 90% points. Its count includes its share of the bonds, so a formally empty shell has one too.", "Energies are from the Fermi level, and states are counted down to −12 eV, or −17 for La 5d, Sn 5s and Sn 5p. A shell may have gaps between its marks, so its centre is a mean and needn't be a level. Weight in a distant band can pull a mark far out, and the centre too.", "Densities of states are of both spins, and are converged to about 5%, except beside narrow peaks and in dips. Those at the Fermi level are averaged over about 0.1 eV, so beside a steep edge they take in its tail.", "The rest of the states lies in shells that aren't named, such as most elements' outer s, or in no orbital, as between the atoms. Most metals' empty p shells aren't projected on, so their neighbours' counts and shares take in part of that weight.", "The d shell of La is wide enough to take in part of the neighbours' states, so its weight in the filled states and at the Fermi level can be too high.", "The f shell of La is empty in the free atom, so its count is mixed in from other states, and its weight in the filled states and at the Fermi level depends much on the projection.", "These states are calculated without spin–orbit coupling, which would split Au 5d, Ir 5d and Sn 5p."], "values": {"filled_shells": {"La 5d": {"electrons_per_atom": 2.1, "centre_eV": -2.34, "lower_mark_eV": -7.1, "upper_mark_eV": -0.3}, "La 4f": {"electrons_per_atom": 0.2, "centre_eV": -1.64, "lower_mark_eV": -4.9, "upper_mark_eV": -0.2}, "Ir 5d": {"electrons_per_atom": 8.2, "centre_eV": -2.51, "lower_mark_eV": -4.4, "upper_mark_eV": -1.0}, "Au 5d": {"electrons_per_atom": 9.6, "centre_eV": -4.89, "lower_mark_eV": -5.9, "upper_mark_eV": -3.5}, "Sn 5s": {"electrons_per_atom": 1.4, "centre_eV": -7.84, "lower_mark_eV": -9.6, "upper_mark_eV": -2.8}, "Sn 5p": {"electrons_per_atom": 2.7, "centre_eV": -3.2, "lower_mark_eV": -6.3, "upper_mark_eV": -0.6}}, "states_at_the_fermi_level_per_eV_per_atom": 0.49, "mean_states_per_eV_per_atom_in_ranges_from_the_fermi_level": {"−1.5 to 0 eV": 0.62, "−0.3 to 0 eV": 0.48, "0 to 0.3 eV": 0.47, "0 to 1.5 eV": 0.37}, "shares_at_the_fermi_level_percent": {"Sn 5p": 32, "La 5d": 29, "Ir 5d": 20, "La 4f": 5, "Au 5d": 4, "Sn 5s": 3, "the rest": 9}, "states_at_the_fermi_level_per_eV_per_atom_of_its_element": {"La 5d": 0.7, "La 4f": 0.11, "Ir 5d": 0.48, "Au 5d": 0.094, "Sn 5s": 0.034, "Sn 5p": 0.39}}, "structure": {"cell": {"a": 4.653, "b": 4.624, "c": 10.762, "beta": 90.7}, "sites": [["La", "2e", 0.2342, 0.25, 0.2536], ["Ir", "2e", 0.2506, 0.25, 0.6216], ["Au", "2e", 0.7824, 0.25, -0.0007], ["Sn", "2e", 0.2803, 0.25, 0.8597], ["Sn", "2e", 0.7476, 0.25, 0.5009]], "relaxed_in": "r²SCAN", "starting_structure": "a calculated one from the Open Quantum Materials Database"}, "ground_state": {"method": "r²SCAN", "program": "our DFT code", "energy_above_hull_meV_per_atom": 0, "magnetic_order": "none"}, "notes_on_the_results": {"notes": ["Within 1.5 eV of the Fermi level the density of states, per eV and atom and averaged over about 0.1 eV, is highest (0.74) at −0.90 eV. Within 1.5 eV of the Fermi level it is lowest (0.30) at +1.30 eV."]}, "run_times": {"this_property": ["Our DFT code, r²SCAN single point with density of states (10 atoms, 256 k-points, 1,176-point k-mesh for the density of states): 51 s on 16 vCPUs (AMD EPYC)."]}}